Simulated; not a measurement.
{"formula": "MgCrB4", "space_group": "Pbam", "property": "altermagnetism and spin splitting", "method": {"name": "r²SCAN", "program": "dft", "known_error": "Its classing of a given order agreed with a second analysis for all 137 antiferromagnets in our tests, so it is as sure as the calculated order and structure."}, "notes": ["The remaining notes are on the crystal's structure and ground state.", "r²SCAN can choose the wrong magnetic order, or give one to a crystal that really has none."], "caution": "The crystal's structure or ground state is in some doubt; see the notes after the results.", "values": {"is_altermagnet": false, "largest_spin_moment_within_a_sphere_μB": 1.86, "best_other_order_less_best_altermagnet_meV_per_magnetic_atom": -175}, "structure": {"cell": {"a": 5.839, "b": 11.219, "c": 3.306}, "sites": [["Mg", "4g", 0.1232, 0.1517, 0], ["Cr", "4g", 0.1302, 0.4166, 0], ["B", "4h", 0.0135, 0.6963, 0.5], ["B", "4h", 0.117, 0.5509, 0.5], ["B", "4h", 0.1333, 0.969, 0.5], ["B", "4h", 0.2053, 0.8156, 0.5]], "relaxed_in": "r²SCAN", "starting_structure": "a calculated one from the Open Quantum Materials Database"}, "ground_state": {"method": "r²SCAN", "program": "dft", "energy_above_hull_meV_per_atom": 0, "magnetic_order": "antiferromagnetic"}, "notes_on_the_results": {"notes": ["In the calculated order, spins are opposed in all of the Cr–Cr pairs at 2.41 Å and in all at 3.31 Å. The real crystal's pattern can be another.", "It isn't an altermagnet, since a translation takes one spin's atoms to the other's, which makes the two spins' bands the same at every k-point. Of the orders that were searched, the best altermagnet lies 175 meV per Cr higher. That compares the best order of each sort on the structure and k-points of the search's rougher runs, and so leaves out what each gains by relaxing.", "The remaining notes are on the crystal's structure and ground state.", "Calculated moments can open a gap as narrow as this crystal's in one that is really a metal, as r²SCAN's do in TaSe₂, though a real gap may also be wider."]}}